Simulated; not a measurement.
{"step": "CCCHCHCC* → CHCHCC* + C2*", "face": "Mo(321)", "about": "Part of a network of reactions for the thermal atomic layer deposition of Mo on itself. The slab was cut from the crystal at rev-vdW-DF2's lattice (a = 3.149 Å), and is 8.2 Å thick, with its lowest 45% of atoms held. It has narrow (110) terraces, between close-packed steps. In rev-vdW-DF2's tests of this slab with Cl, CO and an adatom, a finer k-mesh than the energies' moved an energy of adsorption by up to 0.02 eV (0.9%), a wider cell (where the site was the same) by 0.010 eV (0.5%), and more held layers by 0.007 eV (0.4%), where the percentages are of those energies' mean size.", "method": "Plane-wave PAW DFT in our DFT code. rev-vdW-DF2 made the structures and vibrations, from starts that learned potentials proposed, and r²SCAN+rVV10, optB88-vdW and RPBE are single points on those structures. optB88-vdW is close kin to rev-vdW-DF2, so their agreement shows little, and RPBE has no dispersion, so it binds large fragments too weakly. A star marks what is adsorbed. Each fragment is alone in its cell on a clean face, where a film that grows is crowded and rough. Energies are electronic, with no zero-point energy unless they say so. The slab is Mo66, with its lowest 30 atoms held, in a cell of 1.11 nm² by 25 Å, with a dipole correction. Its k-mesh is 2×2 shifted for structures and 3×3 for energies, which are extrapolated from a Gaussian smearing of 0.2 eV. Each energy had a search for lower electronic states. rev-vdW-DF2's also tested for a magnet, and the other methods have spin only where it found one. Wavenumbers are with the slab held still, so by the reduced mass the stretch of a bond to one of its atoms is too low, by up to about half where that atom is much the lighter. Reactants and products are each at their lowest found, and apart, from runs that aren't among those timed here. Atoms count as bonded within 1.22 times the sum of their covalent radii plus 0.1 Å, and hollows of different stacking aren't told apart.", "search": "The learned potential PET-MAD began 18 scans and 40 guesses with the bonds half made, and refined the lowest, which it also tried at 24 other places. Another learned potential climbed from 32 copies of the lowest tops. DFT tried 1 of the lowest paths, and a lower one may exist. Moves between sites and conformers are taken to be faster than the step. One calculator jumped between all these structures, which is the likely cause of any warning on its trajectory's energy.", "known_errors": ["Against 15 barriers of small molecules on Ru, Rh, Ir and NiAl, derived from measurements (three are those of functionals that match molecular beams, one of them RPBE), the mean absolute error was 0.41 eV (46% of the mean size) in rev-vdW-DF2, 0.50 (55%) in r²SCAN+rVV10, 0.35 (39%) in optB88-vdW and 0.16 (18%) in RPBE. On average rev-vdW-DF2 put the 7 from the gas 0.56 eV (77%) too low, the 5 splittings on the surface 0.29 eV (31%) too low and the 3 recombinations 0.28 eV (22%) too high. In rev-vdW-DF2, 29 differences between them of over 0.2 eV (0.87 on average) were 58% off, and 86% had the right sign. So rev-vdW-DF2 missed our pass mark (0.2 eV and 25%, with differences under 50% off and 85% right in sign). RPBE met it. Trends between faces are barely tested. No measured case had a halogen, a precursor or a large ligand, or was on Mo or a silicide.", "A random 162 steps were searched again on PET-MAD alone, about three times as hard and from another seed. In rev-vdW-DF2 its top was over 0.1 eV lower (about 14% of a typical barrier) in 24, and that much higher in 11. Only 10 of the lower ones were converged saddles that lead to the products, and those were at most 0.5 eV lower.", "As a test of the program alone, VASP made r²SCAN+rVV10 single points on the same structures for 1099 steps of smaller fragments without spin. Its barriers differed from our DFT code's by a mean 0.004 eV (0.6% of their mean size), and by at most 0.03."], "outcome": "The top is a saddle that was converged on DFT's forces, with a negative curvature along its mode. DFT relaxations from its two sides gave the structures before and after it. Those could stop at 0.05 eV/Å, so either may be a shelf and no true minimum.", "top_above_the_reactants_eV": {"rev-vdW-DF2": 0.88, "r²SCAN+rVV10": 0.93, "optB88-vdW": 0.95, "RPBE": 1.11, "range": "0.23 eV, 24% of their mean size (0.07 eV without RPBE)"}, "reaction_energy_eV": {"rev-vdW-DF2": -0.43, "r²SCAN+rVV10": -0.54, "optB88-vdW": -0.38, "RPBE": -0.28, "range": "0.26 eV, 64% of their mean size (0.16 eV without RPBE)", "signs": "agree"}, "rates": {"about": "By transition-state theory, at kT/h over the highest in free energy of the top and the two sides, with no tunnelling, diffusion or count of equivalent paths. Where two fragments meet, a constant is per site, and is to be multiplied by both coverages. The adsorbate's atoms vibrate harmonically on a rigid slab, with imaginary modes and those under 50 cm⁻¹ raised to that, which understates the entropy of what is loosely bound.", "°C": [200, 300, 400], "forward": {"rev-vdW-DF2_zero_point_change_to_the_top_eV": -0.08, "rev-vdW-DF2_prefactor_over_the_top_at_300_°C_per_s": "6.2e+12", "log10_rate_constant_per_s": {"rev-vdW-DF2": [4.2, 5.8, 6.9], "r²SCAN+rVV10": [3.8, 5.4, 6.5], "optB88-vdW": [3.5, 5.2, 6.3], "RPBE": [1.8, 3.8, 5.2], "range": [2.4, 2.0, 1.7], "range_without_RPBE": [0.7, 0.6, 0.6]}}, "backward": {"rev-vdW-DF2_zero_point_change_to_the_top_eV": 0.0, "rev-vdW-DF2_prefactor_over_the_top_at_300_°C_per_s": "3.6e+12", "log10_rate_constant_per_s": {"rev-vdW-DF2": [-1.5, 1.0, 2.7], "r²SCAN+rVV10": [-3.0, -0.3, 1.6], "optB88-vdW": [-1.7, 0.8, 2.6], "RPBE": [-2.3, 0.3, 2.2], "range": [1.5, 1.3, 1.1], "range_without_RPBE": [1.5, 1.3, 1.1]}}}, "in_rev-vdW-DF2": {"apart": {"CCCHCHCC*": "C to 3 Mo (×4); C to 1 Mo (×2)", "C2*": "C to 4 Mo; C to 3 Mo", "CHCHCC*": "C to 3 Mo (×3); C to 2 Mo"}, "along_the_path": {"before": {"eV_against_the_top_on_the_structures_mesh": -0.58, "parting_C2–C3_Å": 1.44, "bonded": "C to 3 Mo (×3); C to 4 Mo; C to 1 Mo (×2)"}, "top": {"eV_against_the_top_on_the_structures_mesh": 0.0, "parting_C2–C3_Å": 1.94, "bonded": "C to 3 Mo (×3); C to 4 Mo; C to 2 Mo; C to 1 Mo"}, "after": {"eV_against_the_top_on_the_structures_mesh": -0.83, "parting_C2–C3_Å": 2.86, "bonded": "C to 3 Mo (×3); C to 4 Mo; C to 2 Mo; C to 1 Mo"}}, "at_the_top": {"bonds_to_the_slab_Å": {"C1–Mo(s)": [2.12, 2.13, 2.19], "C2–Mo(s)": [2.22, 2.24, 2.31, 2.32], "C3–Mo(s)": [2.16, 2.48], "C5–Mo(s)": [2.36], "C7–Mo(s)": [2.24, 2.33, 2.46], "C8–Mo(s)": [2.02, 2.23, 2.3]}, "own_bonds_Å": {"C1–C2": 1.41, "C3–H4": 1.11, "C3–C5": 1.43, "C5–H6": 1.1, "C5–C7": 1.43, "C7–C8": 1.37}, "bader_charge_e": -3.02, "bader_charges_e": {"C1": -0.77, "C2": -0.66, "C3": -0.35, "H4": 0.04, "C5": -0.12, "H6": 0.06, "C7": -0.48, "C8": -0.73}, "work_function_eV": {"clean": 4.45, "with_it": 4.29}, "d_band_centre_of_the_bonded_atoms_when_clean_eV": -0.2, "largest_move_of_a_slab_atom_Å": 0.19, "wavenumbers_cm-1": "375i 237 260 295 311 358 367 385 403 424 458 504 545 644 731 851 917 1102 1113 1190 1284 1452 2917 3021", "structure_Å": "C1 0.00 0.00 0.38; C2 0.25 -1.38 0.26; C3 0.46 -2.90 1.44; H4 -0.09 -2.76 2.39; C5 1.80 -3.34 1.62; H6 2.15 -3.52 2.64; C7 2.79 -3.42 0.58; C8 4.11 -3.74 0.39; Mo(s) -1.11 -0.55 -1.42; Mo(s) -0.15 1.89 -0.56; Mo(s) 1.85 0.00 -0.68; Mo(s) 0.96 -2.44 -1.57; Mo(s) -1.15 -3.12 0.01; Mo(s) 0.92 -4.95 0.13; Mo(s) 2.91 -4.30 -1.48; Mo(s) 3.88 -1.81 -0.69; Mo(s) 5.85 -3.76 -0.64"}}, "run_times": ["a search for a fragment's poses with the learned potential PET-MAD (74 atoms): 457 s on 16 vCPUs (AMD EPYC).", "a search for a step's saddles with the learned potential PET-MAD (74 atoms): 282 s on 16 vCPUs (AMD EPYC).", "rev-vdW-DF2 search for a saddle and its ends in our DFT code, with the learned potential PET-MAD choosing the steps (74 atoms): 990 s on 16 vCPUs (Intel Xeon).", "rev-vdW-DF2 relaxation of a slab in our DFT code (66 atoms): 29 s on 16 vCPUs (AMD EPYC).", "rev-vdW-DF2 single point on a slab in our DFT code, with a search for lower electronic states, 3 runs (66 to 74 atoms): 16 to 786 s each on 16 vCPUs (AMD EPYC, Intel Xeon).", "r²SCAN+rVV10 single point on a slab in our DFT code, with a search for lower electronic states, 2 runs (66 to 74 atoms): 117 to 223 s each on 16 vCPUs (AMD EPYC, Intel Xeon).", "optB88-vdW single point on a slab in our DFT code, with a search for lower electronic states, 2 runs (66 to 74 atoms): 36 to 85 s each on 16 vCPUs (AMD EPYC).", "RPBE single point on a slab in our DFT code, with a search for lower electronic states, 2 runs (66 to 74 atoms): 34 to 49 s each on 16 vCPUs (AMD EPYC).", "searches for saddles and their ends with a learned potential, and not DFT (74 atoms): 19 s on one shared H100.", "rev-vdW-DF2 force constants of an adsorbate by finite differences in our DFT code, 2 runs (74 atoms): 344 to 401 s each on 16 vCPUs (AMD EPYC)."]}